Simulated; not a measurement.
{"fragment": "AlCl", "formula": "AlCl", "face": "NiAl(100)", "about": "Part of a network of reactions for the thermal atomic layer deposition of NiAl on itself. The slab was cut from the crystal at rev-vdW-DF2's lattice (a = 2.881 Å), and is 8.6 Å thick, with its lowest 57% of atoms held and Al outermost. In rev-vdW-DF2 its surface energy is 26% above that of the lowest face that was tried, (110), at chemical potentials midway between those of the film's equilibria with its two neighbouring solids. In rev-vdW-DF2's tests of this slab with Cl, CO and an adatom, a finer k-mesh than the energies' moved an energy of adsorption by up to 0.02 eV (1.4%), a wider cell (where the site was the same) by 0.007 eV (0.4%), and more held layers by 0.03 eV (1.9%), where the percentages are of those energies' mean size.", "method": "Plane-wave PAW DFT. rev-vdW-DF2 made the structures and vibrations, from starts that learned potentials proposed, and r²SCAN+rVV10, optB88-vdW and RPBE are single points on those structures. optB88-vdW is close kin to rev-vdW-DF2, so their agreement shows little, and RPBE has no dispersion, so it binds large fragments too weakly. A star marks what is adsorbed. Each fragment is alone in its cell on a clean face, where a film that grows is crowded and rough. Energies are electronic, with no zero-point energy unless they say so. The slab is Al48Ni36, with its lowest 48 atoms held, in a cell of 1.00 nm² by 25 Å, with a dipole correction. Its k-mesh is 2×2 shifted for structures and 3×3 shifted for energies, which are extrapolated from a Gaussian smearing of 0.2 eV. Each energy had a search for lower electronic states. rev-vdW-DF2's also tested for a magnet, and the other methods have spin only where it found one. Free molecules and solids were relaxed in rev-vdW-DF2 too, in cells and meshes of their own, and each method has one cutoff for them and the slab. Atoms count as bonded within 1.22 times the sum of their covalent radii plus 0.1 Å, and hollows of different stacking aren't told apart. Wavenumbers are with the slab held still, so by the reduced mass the stretch of a bond to one of its atoms is too low, by up to about half where that atom is much the lighter.", "search": "The learned potential PET-MAD relaxed 40 starts, which were made by docking it at random sites. It then tried 16 changes to the lowest. Another learned potential relaxed 48 more starts. DFT relaxed 3 of the proposed structures. Its state came from none of those searches' starts, but from a second search or a saddle's descent.", "known_errors": ["Against 9 binding energies of H, O and small molecules on Ru, Rh and Ir, derived from measurements, the mean absolute error was 0.33 eV (29% of the mean size) in rev-vdW-DF2, 0.49 (43%) in r²SCAN+rVV10, 0.33 (29%) in optB88-vdW and 0.29 (25%) in RPBE. In rev-vdW-DF2, all of them were too strong. RPBE's error is mostly that of NH₃ and two alkanes, which it binds too weakly or not at all. In rev-vdW-DF2, 7 differences between them of over 0.2 eV (0.61 on average) were 25% off, and 100% had the right sign. So rev-vdW-DF2 missed our pass mark (0.2 eV and 25%, with differences under 50% off and 85% right in sign). Trends between faces are barely tested. No measured case had a halogen, a precursor or a large ligand, or was on Mo or a compound.", "In all 26 whole reactions that were checked against tabulated enthalpies (of metal halides, carbonyls and RuO₄), all four methods put the way from the gaseous precursor to the film too far uphill, by a mean 1.6 to 1.9 eV a molecule (47% to 57% of the mean size). Their spread doesn't show this error, and how it's shared among the steps is unknown.", "A random 75 early fragments were searched again, about three times as hard and from another seed. In rev-vdW-DF2 that found a state over 0.1 eV lower (3% of a mean formation energy) in 6 of them, by at most 0.8 eV. The larger ones among them had had about 50 to 65 starts on PET-MAD, where later ones have 112."], "adsorption_energy_eV": {"reaction": "AlCl(g) → AlCl*", "rev-vdW-DF2": -2.64, "r²SCAN+rVV10": -3.07, "optB88-vdW": -2.63, "RPBE": -2.47, "range": "0.60 eV, 22% of their mean size (0.44 eV without RPBE)", "signs": "agree"}, "formation_energy_eV": {"reaction": "Al(solid) + HCl(g) → AlCl* + 0.5 H2(g)", "rev-vdW-DF2": -2.25, "r²SCAN+rVV10": -2.3, "optB88-vdW": -2.43, "RPBE": -2.14, "range": "0.29 eV, 13% of their mean size (0.18 eV without RPBE)", "signs": "agree"}, "desorption": {"about": "Whole, by detailed balance with an ideal gas, assuming that every collision sticks with no barrier, on 15 sites a nm². It may react sooner. The adsorbate's atoms vibrate harmonically on a rigid slab, with imaginary modes and those under 50 cm⁻¹ raised to that, which understates the entropy of what is loosely bound.", "°C": [200, 300, 400], "rev-vdW-DF2_zero_point_change_on_adsorbing_eV": 0.04, "free_energy_of_adsorption_at_10_Pa_eV": {"rev-vdW-DF2": [-1.46, -1.22, -0.99], "r²SCAN+rVV10": [-1.89, -1.65, -1.42], "optB88-vdW": [-1.45, -1.21, -0.98], "RPBE": [-1.29, -1.06, -0.83]}, "log10_rate_constant_per_s": {"rev-vdW-DF2": [-11.5, -6.8, -3.5], "r²SCAN+rVV10": [-16.1, -10.5, -6.7], "optB88-vdW": [-11.4, -6.7, -3.4], "RPBE": [-9.8, -5.3, -2.2], "range": [6.3, 5.2, 4.5], "range_without_RPBE": [4.7, 3.8, 3.3]}}, "in_rev-vdW-DF2": {"bonded": "Al to 4 Al", "bonds_to_the_slab_Å": {"Al1–Al(s)": [2.67, 2.67, 2.67, 2.67]}, "own_bonds_Å": {"Al1–Cl2": 2.13}, "bader_charge_e": -0.09, "bader_charges_e": {"Al1": 0.73, "Cl2": -0.83}, "work_function_eV": {"clean": 4.22, "with_it": 5.1}, "largest_move_of_a_slab_atom_Å": 0.24, "wavenumbers_cm-1": "47 47 164 181 184 513", "poses_and_their_eV_above_it_on_the_structures_mesh": [["Al to 4 Al", 0.0], ["Al to 4 Al; Cl to 1 Al", 0.39]], "structure_Å": "Al1 0.00 0.00 1.89; Cl2 0.01 0.00 4.03; Al(s) 0.39 -1.92 0.08; Al(s) -0.39 1.92 0.08; Al(s) 1.92 0.38 0.08; Al(s) -1.92 -0.38 0.08"}, "run_times": ["a search for a fragment's poses with the learned potential PET-MAD (86 atoms): 149 s on 16 vCPUs (Intel Xeon).", "relaxations with a learned potential, and not DFT (86 atoms): 6 s on one shared H100.", "rev-vdW-DF2 relaxation of a slab, 4 runs (84 to 86 atoms): 42 to 72 s each on 16 vCPUs (AMD EPYC, Intel Xeon).", "rev-vdW-DF2 single point on a slab, with a search for lower electronic states, 3 runs (84 to 86 atoms): 25 to 516 s each on 16 vCPUs (AMD EPYC, Intel Xeon).", "r²SCAN+rVV10 single point on a slab, with a search for lower electronic states, 2 runs (84 to 86 atoms): 199 to 214 s each on 16 vCPUs (Intel Xeon).", "optB88-vdW single point on a slab, with a search for lower electronic states, 2 runs (84 to 86 atoms): 37 to 39 s each on 16 vCPUs (AMD EPYC).", "RPBE single point on a slab, with a search for lower electronic states, 2 runs (84 to 86 atoms): 58 to 100 s each on 16 vCPUs (Intel Xeon).", "rev-vdW-DF2 force constants of an adsorbate by finite differences in the DFT code (86 atoms): 367 s on 16 vCPUs (Intel Xeon)."]}